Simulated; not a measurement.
{"formula": "ZnBeTe2", "space_group": "Pmn2_1", "property": "spin–orbit splittings at the band edges", "method": {"name": "r²SCAN with spin–orbit coupling", "program": "dft", "known_error": "In our tests on 11 semiconductors with no atom heavier than tellurium, r²SCAN's split-off energies were typically 5% under the measured ones (in Carrier and Wei, arXiv:cond-mat/0403409), while its gaps are usually too narrow, and its spin splittings have had only one test against measurement (Sakano et al., arXiv:1205.3005)."}, "notes": ["The bands, and so the gap, were made self-consistent with spin–orbit coupling, with no atom moved.", "The remaining notes are on the crystal's structure and ground state.", "The gap in r²SCAN+rVV10 is typically 20 to 30% too narrow, by our tests.", "With spin–orbit coupling a gap in r²SCAN+rVV10 is usually too narrow, so it needn't be nearer the real one than the gap without."], "structure": {"cell": {"a": 4.134, "b": 8.298, "c": 5.859}, "sites": [["Zn", "2a", 0, 0.1342, 0], ["Be", "2a", 0, 0.6169, 0.0012], ["Te", "2a", 0, 0.3887, 0.2671], ["Te", "2a", 0, 0.8626, 0.2289]], "relaxed_in": "r²SCAN+rVV10", "starting_structure": "a calculated one from the Alexandria database"}, "values": {"r²SCAN_gap_without_the_coupling_eV": 2.25, "r²SCAN_gap_with_the_coupling_eV": 2.01, "valence_top_at": "Γ", "conduction_bottom_at": "Γ", "valence_split_off_energy_eV": 0.87, "valence_spin_splitting_meV": 2, "valence_spin_splitting_coefficient_α_eV_Å": 0.26, "conduction_spin_splitting_meV": 0, "conduction_spin_splitting_coefficient_α_eV_Å": 0.08}, "ground_state": {"method": "r²SCAN+rVV10", "program": "dft", "energy_above_hull_meV_per_atom": 13, "magnetic_order": "none"}, "notes_on_the_results": {"notes": ["Without the coupling, the valence edge at Γ has three levels within 128 meV. With it, the second pair of levels there lies 77 meV lower than the first, and the third 915 meV lower. That fits one threefold level which the crystal field has split, with a split-off energy of 871 meV, though the levels' orbitals weren't examined.", "Without the coupling, the conduction edge isn't a threefold level that lies clear of the other bands, so it gets no split-off energy.", "Spins at the valence edge: the band's two branches lie 2.0 meV apart. The edge lies 0.004 Å⁻¹ from Γ, where time reversal makes them meet, and under 1 meV higher than the band there. Near Γ they part by 2αk, with a linear coefficient α of 0.26 eV Å along [1 0 0] and next to nothing across it. The spins keep mostly to one axis, along [0 1 0]. Their component along it makes up 99% of their squared length, with each direction of k weighted by its splitting squared.", "Spins at the conduction edge: the band's two branches lie within 1 meV of each other. Near Γ they part by 2αk, with a linear coefficient α of 0.08 eV Å along [0 1 0] and next to nothing across it. The spins keep mostly to one axis, along [1 0 0]. Their component along it makes up 98% of their squared length, with each direction of k weighted by its splitting squared."]}, "run_times": {"this_property": ["r²SCAN single point, 2 runs (8 atoms): 7 s (48 k-points) and 10 s (210 k-points) on 4 vCPUs.", "r²SCAN single point with band energies, 2 runs (8 atoms, 48 k-points): 13 s (bands at 18 k-points) and 29 s (bands at 87 k-points) on 4 vCPUs (Intel Xeon).", "r²SCAN+SOC single point with band energies (8 atoms, 48 k-points, with a search for the band edges): 90 s on 16 vCPUs (AMD EPYC).", "Together these used 28 vCPU-minutes."]}}